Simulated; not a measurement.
{"series": "dissociative adsorption, as the crystal changes (reaction: GeH₄(g) → GeH₃* + H*; face: (001)-2×1; cover of the other sites: none; strain: that of growth on Si; at the two atoms of one dimer (bare Ge and bare Ge))", "what_changes": "the crystal", "about": "These values are gathered from the members' own records, and the series may have further members that aren't given here. A pair of members is compared in the methods that have both. The methods disagree on it if two put it in opposite orders, each by more than any stated margin, and it's otherwise too close to tell if one is within that margin. Signs are counted likewise. A percentage is null where the mean size is within the margin. Agreement between methods doesn't show that they're right.", "quantities": [{"quantity": "the barrier from the lowest earlier minimum on the surface to the saddle, in eV", "methods_and_checks": ["Plane-wave PAW DFT on slabs in the DFT code, with no zero-point terms. A learned potential proposed the structures, r²SCAN+rVV10 converged them, and any other method is a single point on those. This sort of step missed our check against measurements. Against 3 measured activation energies of hydrides' and HCl's sticking on Si(001) and Ge(001), with zero-point terms added and the lowest of our mechanisms for each, r²SCAN+rVV10 was off by 0.33 eV on average (98% of their mean size), and too low in each. On the same structures the error was 0.26 eV (77%) in HSE06-D3(BJ), 0.21 eV (62%) in rev-vdW-DF2, 0.19 eV (57%) in RPBE. An apparent activation energy of sticking is only a rough measure of the saddle's energy from the gas. RPBE has no dispersion term, so can put a state that dispersion binds, as it does a large adsorbed molecule, far too high. The methods' agreement is therefore also counted without it."], "members": [{"member": "Si", "r²SCAN+rVV10": 0.6, "HSE06-D3(BJ)": 0.7, "rev-vdW-DF2": 0.66, "RPBE": 0.55}, {"member": "Si₀.₅Ge₀.₅", "r²SCAN+rVV10": 0.65, "HSE06-D3(BJ)": 0.71, "rev-vdW-DF2": 0.72, "RPBE": 0.76}, {"member": "Si₀.₇₅Ge₀.₂₅", "r²SCAN+rVV10": 0.65, "HSE06-D3(BJ)": 0.74, "rev-vdW-DF2": 0.71, "RPBE": 0.62}], "agreement": {"margin": 0.03, "all methods but RPBE": {"on_each_member's_sign": {"agree": 3, "disagree": 0}, "on_each_pair's_order": {"agree": 1, "disagree": 0, "too_close_to_tell": 2}}, "all methods": {"on_each_member's_sign": {"agree": 3, "disagree": 0}, "on_each_pair's_order": {"agree": 1, "disagree": 0, "too_close_to_tell": 2}}, "HSE06-D3(BJ) against r²SCAN+rVV10": {"on_each_member's_sign": {"agree": 3, "disagree": 0}, "on_each_pair's_order": {"agree": 1, "disagree": 0, "too_close_to_tell": 2}, "mean_difference": 0.0833, "mean_absolute_difference_as_percent_of_the_mean_size": 13.2, "mean_absolute_difference_in_changes_between_members_as_percent_of_their_mean_size": 80.0}, "rev-vdW-DF2 against r²SCAN+rVV10": {"on_each_member's_sign": {"agree": 3, "disagree": 0}, "on_each_pair's_order": {"agree": 2, "disagree": 0, "too_close_to_tell": 1}, "mean_difference": 0.0633, "mean_absolute_difference_as_percent_of_the_mean_size": 10.0, "mean_absolute_difference_in_changes_between_members_as_percent_of_their_mean_size": 20.0}, "RPBE against r²SCAN+rVV10": {"on_each_member's_sign": {"agree": 3, "disagree": 0}, "on_each_pair's_order": {"agree": 2, "disagree": 0, "too_close_to_tell": 1}, "mean_difference": 0.01, "mean_absolute_difference_as_percent_of_the_mean_size": 10.0, "mean_absolute_difference_in_changes_between_members_as_percent_of_their_mean_size": 320.0}}}, {"quantity": "the largest rise on the whole way from the reactants to the products, any desorption included, in eV", "methods_and_checks": ["Plane-wave PAW DFT on slabs in the DFT code, with no zero-point terms. A learned potential proposed the structures, r²SCAN+rVV10 converged them, and any other method is a single point on those. This sort of step missed our check against measurements. Against 3 measured activation energies of hydrides' and HCl's sticking on Si(001) and Ge(001), with zero-point terms added and the lowest of our mechanisms for each, r²SCAN+rVV10 was off by 0.33 eV on average (98% of their mean size), and too low in each. On the same structures the error was 0.26 eV (77%) in HSE06-D3(BJ), 0.21 eV (62%) in rev-vdW-DF2, 0.19 eV (57%) in RPBE. An apparent activation energy of sticking is only a rough measure of the saddle's energy from the gas. RPBE has no dispersion term, so can put a state that dispersion binds, as it does a large adsorbed molecule, far too high. The methods' agreement is therefore also counted without it."], "members": [{"member": "Si", "r²SCAN+rVV10": 0.6, "HSE06-D3(BJ)": 0.7, "rev-vdW-DF2": 0.66, "RPBE": 0.66}, {"member": "Si₀.₅Ge₀.₅", "r²SCAN+rVV10": 0.65, "HSE06-D3(BJ)": 0.71, "rev-vdW-DF2": 0.72, "RPBE": 0.82}, {"member": "Si₀.₇₅Ge₀.₂₅", "r²SCAN+rVV10": 0.65, "HSE06-D3(BJ)": 0.74, "rev-vdW-DF2": 0.71, "RPBE": 0.75}], "agreement": {"margin": 0.03, "all methods but RPBE": {"on_each_member's_sign": {"agree": 3, "disagree": 0}, "on_each_pair's_order": {"agree": 1, "disagree": 0, "too_close_to_tell": 2}}, "all methods": {"on_each_member's_sign": {"agree": 3, "disagree": 0}, "on_each_pair's_order": {"agree": 1, "disagree": 0, "too_close_to_tell": 2}}, "HSE06-D3(BJ) against r²SCAN+rVV10": {"on_each_member's_sign": {"agree": 3, "disagree": 0}, "on_each_pair's_order": {"agree": 1, "disagree": 0, "too_close_to_tell": 2}, "mean_difference": 0.0833, "mean_absolute_difference_as_percent_of_the_mean_size": 13.2, "mean_absolute_difference_in_changes_between_members_as_percent_of_their_mean_size": 80.0}, "rev-vdW-DF2 against r²SCAN+rVV10": {"on_each_member's_sign": {"agree": 3, "disagree": 0}, "on_each_pair's_order": {"agree": 2, "disagree": 0, "too_close_to_tell": 1}, "mean_difference": 0.0633, "mean_absolute_difference_as_percent_of_the_mean_size": 10.0, "mean_absolute_difference_in_changes_between_members_as_percent_of_their_mean_size": 20.0}, "RPBE against r²SCAN+rVV10": {"on_each_member's_sign": {"agree": 3, "disagree": 0}, "on_each_pair's_order": {"agree": 2, "disagree": 0, "too_close_to_tell": 1}, "mean_difference": 0.11, "mean_absolute_difference_as_percent_of_the_mean_size": 17.4, "mean_absolute_difference_in_changes_between_members_as_percent_of_their_mean_size": 220.0}}}, {"quantity": "the saddle's energy from the gas, in eV", "methods_and_checks": ["Plane-wave PAW DFT on slabs in the DFT code, with no zero-point terms. A learned potential proposed the structures, r²SCAN+rVV10 converged them, and any other method is a single point on those. This sort of step missed our check against measurements. Against 3 measured activation energies of hydrides' and HCl's sticking on Si(001) and Ge(001), with zero-point terms added and the lowest of our mechanisms for each, r²SCAN+rVV10 was off by 0.33 eV on average (98% of their mean size), and too low in each. On the same structures the error was 0.26 eV (77%) in HSE06-D3(BJ), 0.21 eV (62%) in rev-vdW-DF2, 0.19 eV (57%) in RPBE. An apparent activation energy of sticking is only a rough measure of the saddle's energy from the gas. RPBE has no dispersion term, so can put a state that dispersion binds, as it does a large adsorbed molecule, far too high. The methods' agreement is therefore also counted without it."], "members": [{"member": "Si", "r²SCAN+rVV10": 0.15, "HSE06-D3(BJ)": 0.14, "rev-vdW-DF2": 0.27, "RPBE": 0.66}, {"member": "Si₀.₅Ge₀.₅", "r²SCAN+rVV10": 0.28, "HSE06-D3(BJ)": 0.26, "rev-vdW-DF2": 0.43, "RPBE": 0.82}, {"member": "Si₀.₇₅Ge₀.₂₅", "r²SCAN+rVV10": 0.22, "HSE06-D3(BJ)": 0.2, "rev-vdW-DF2": 0.36, "RPBE": 0.75}], "agreement": {"margin": 0.03, "all methods but RPBE": {"on_each_member's_sign": {"agree": 3, "disagree": 0}, "on_each_pair's_order": {"agree": 3, "disagree": 0}}, "all methods": {"on_each_member's_sign": {"agree": 3, "disagree": 0}, "on_each_pair's_order": {"agree": 3, "disagree": 0}}, "HSE06-D3(BJ) against r²SCAN+rVV10": {"on_each_member's_sign": {"agree": 3, "disagree": 0}, "on_each_pair's_order": {"agree": 3, "disagree": 0}, "mean_difference": -0.0167, "mean_absolute_difference_as_percent_of_the_mean_size": 7.7, "mean_absolute_difference_in_changes_between_members_as_percent_of_their_mean_size": 7.7}, "rev-vdW-DF2 against r²SCAN+rVV10": {"on_each_member's_sign": {"agree": 3, "disagree": 0}, "on_each_pair's_order": {"agree": 3, "disagree": 0}, "mean_difference": 0.137, "mean_absolute_difference_as_percent_of_the_mean_size": 63.1, "mean_absolute_difference_in_changes_between_members_as_percent_of_their_mean_size": 23.1}, "RPBE against r²SCAN+rVV10": {"on_each_member's_sign": {"agree": 3, "disagree": 0}, "on_each_pair's_order": {"agree": 3, "disagree": 0}, "mean_difference": 0.527, "mean_absolute_difference_as_percent_of_the_mean_size": 243.1, "mean_absolute_difference_in_changes_between_members_as_percent_of_their_mean_size": 23.1}}}, {"quantity": "the adsorption energy, in eV", "methods_and_checks": ["Plane-wave PAW DFT on slabs in the DFT code, with no zero-point terms. A learned potential proposed the structures, r²SCAN+rVV10 converged them, and any other method is a single point on those. This sort of step missed our check against measurements. Against 3 measured activation energies of hydrides' and HCl's sticking on Si(001) and Ge(001), with zero-point terms added and the lowest of our mechanisms for each, r²SCAN+rVV10 was off by 0.33 eV on average (98% of their mean size), and too low in each. On the same structures the error was 0.26 eV (77%) in HSE06-D3(BJ), 0.21 eV (62%) in rev-vdW-DF2, 0.19 eV (57%) in RPBE. An apparent activation energy of sticking is only a rough measure of the saddle's energy from the gas. RPBE has no dispersion term, so can put a state that dispersion binds, as it does a large adsorbed molecule, far too high. The methods' agreement is therefore also counted without it."], "members": [{"member": "Si", "r²SCAN+rVV10": -0.45, "HSE06-D3(BJ)": -0.56, "rev-vdW-DF2": -0.39, "RPBE": 0.11}, {"member": "Si₀.₅Ge₀.₅", "r²SCAN+rVV10": -0.37, "HSE06-D3(BJ)": -0.45, "rev-vdW-DF2": -0.29, "RPBE": 0.06}, {"member": "Si₀.₇₅Ge₀.₂₅", "r²SCAN+rVV10": -0.42, "HSE06-D3(BJ)": -0.54, "rev-vdW-DF2": -0.36, "RPBE": 0.13}], "agreement": {"margin": 0.03, "all methods but RPBE": {"on_each_member's_sign": {"agree": 3, "disagree": 0}, "on_each_pair's_order": {"agree": 2, "disagree": 0, "too_close_to_tell": 1}}, "all methods": {"on_each_member's_sign": {"agree": 0, "disagree": 3}, "on_each_pair's_order": {"agree": 0, "disagree": 2, "too_close_to_tell": 1}}, "HSE06-D3(BJ) against r²SCAN+rVV10": {"on_each_member's_sign": {"agree": 3, "disagree": 0}, "on_each_pair's_order": {"agree": 2, "disagree": 0, "too_close_to_tell": 1}, "mean_difference": -0.103, "mean_absolute_difference_as_percent_of_the_mean_size": 25.0, "mean_absolute_difference_in_changes_between_members_as_percent_of_their_mean_size": 50.0}, "rev-vdW-DF2 against r²SCAN+rVV10": {"on_each_member's_sign": {"agree": 3, "disagree": 0}, "on_each_pair's_order": {"agree": 2, "disagree": 0, "too_close_to_tell": 1}, "mean_difference": 0.0667, "mean_absolute_difference_as_percent_of_the_mean_size": 16.1, "mean_absolute_difference_in_changes_between_members_as_percent_of_their_mean_size": 25.0}, "RPBE against r²SCAN+rVV10": {"on_each_member's_sign": {"agree": 0, "disagree": 3}, "on_each_pair's_order": {"agree": 0, "disagree": 2, "too_close_to_tell": 1}, "mean_difference": 0.513, "mean_absolute_difference_as_percent_of_the_mean_size": 124.2, "mean_absolute_difference_in_changes_between_members_as_percent_of_their_mean_size": 162.5}}}, {"quantity": "the reaction energy, in eV", "methods_and_checks": ["Plane-wave PAW DFT on slabs in the DFT code, with no zero-point terms. A learned potential proposed the structures, r²SCAN+rVV10 converged them, and any other method is a single point on those. This sort of step missed our check against measurements. Against 3 measured activation energies of hydrides' and HCl's sticking on Si(001) and Ge(001), with zero-point terms added and the lowest of our mechanisms for each, r²SCAN+rVV10 was off by 0.33 eV on average (98% of their mean size), and too low in each. On the same structures the error was 0.26 eV (77%) in HSE06-D3(BJ), 0.21 eV (62%) in rev-vdW-DF2, 0.19 eV (57%) in RPBE. An apparent activation energy of sticking is only a rough measure of the saddle's energy from the gas. RPBE has no dispersion term, so can put a state that dispersion binds, as it does a large adsorbed molecule, far too high. The methods' agreement is therefore also counted without it."], "members": [{"member": "Si", "r²SCAN+rVV10": -1.77, "HSE06-D3(BJ)": -1.85, "rev-vdW-DF2": -1.46, "RPBE": -1.07}, {"member": "Si₀.₅Ge₀.₅", "r²SCAN+rVV10": -1.66, "HSE06-D3(BJ)": -1.74, "rev-vdW-DF2": -1.3, "RPBE": -0.92}, {"member": "Si₀.₇₅Ge₀.₂₅", "r²SCAN+rVV10": -1.72, "HSE06-D3(BJ)": -1.8, "rev-vdW-DF2": -1.4, "RPBE": -1.01}], "agreement": {"margin": 0.03, "all methods but RPBE": {"on_each_member's_sign": {"agree": 3, "disagree": 0}, "on_each_pair's_order": {"agree": 3, "disagree": 0}}, "all methods": {"on_each_member's_sign": {"agree": 3, "disagree": 0}, "on_each_pair's_order": {"agree": 3, "disagree": 0}}, "HSE06-D3(BJ) against r²SCAN+rVV10": {"on_each_member's_sign": {"agree": 3, "disagree": 0}, "on_each_pair's_order": {"agree": 3, "disagree": 0}, "mean_difference": -0.08, "mean_absolute_difference_as_percent_of_the_mean_size": 4.7, "mean_absolute_difference_in_changes_between_members_as_percent_of_their_mean_size": 0.0}, "rev-vdW-DF2 against r²SCAN+rVV10": {"on_each_member's_sign": {"agree": 3, "disagree": 0}, "on_each_pair's_order": {"agree": 3, "disagree": 0}, "mean_difference": 0.33, "mean_absolute_difference_as_percent_of_the_mean_size": 19.2, "mean_absolute_difference_in_changes_between_members_as_percent_of_their_mean_size": 45.5}, "RPBE against r²SCAN+rVV10": {"on_each_member's_sign": {"agree": 3, "disagree": 0}, "on_each_pair's_order": {"agree": 3, "disagree": 0}, "mean_difference": 0.717, "mean_absolute_difference_as_percent_of_the_mean_size": 41.7, "mean_absolute_difference_in_changes_between_members_as_percent_of_their_mean_size": 36.4}}}]}